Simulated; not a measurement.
{"formula": "Sr2Sb2O2Se3", "space_group": "C2/m", "property": "Seebeck coefficient against doping and temperature", "of": {"carriers": "holes"}, "method": {"name": "Boltzmann equation at a constant relaxation time, on r²SCAN's bands with spin–orbit coupling", "program": "The DFT code and BoltzTraP2 26.3.1", "known_error": "In our tests on 18 doped crystals with gaps under 1 eV in r²SCAN, it missed 76 measured coefficients by 24 μV/K in the median, and nine in ten by under 100."}, "notes": ["BoltzTraP2 interpolated the bands from 512 k-points that symmetry leaves distinct, and misses further points near the edges by about 1 meV.", "Each mass is that of one parabolic band with as many holes and the same conductivity or Seebeck coefficient. Those are of the holes alone, and count the undoped crystal's own among them.", "The values without an axis are for grains of all orientations side by side. In so low a symmetry the axes are the conductivity's principal ones, which are found anew at each doping and temperature.", "While one sign of carrier conducts, the coefficient depends on how the relaxation time changes with energy, and not on its length. The second set of values has scattering in proportion to the density of states, which in doped crystals missed measurements by more, nearly always falling short, and sometimes had the wrong sign.", "Doping only moves the Fermi level in the static crystal's bands, which is crude at 10²¹ per cm³. Phonon drag and polarons are left out, and whether the crystal can be so doped or so heated isn't calculated.", "The remaining notes are on the crystal's structure and ground state.", "A measured crystal that otherwise matches it is reported with a distortion to a lower symmetry, which the calculated one lacks."], "caution": "Some of these results are doubtful; see the notes after them.", "values": {"net_doping_per_cm3": [1e+18, 1e+19, 1e+20, 1e+21], "seebeck_coefficient_microvolt_per_K": {"300 K": [407, 216, 82, 32], "600 K": [516, 322, 160, 61], "900 K": [484, 396, 218, 84]}, "seebeck_coefficient_with_scattering_by_density_of_states_microvolt_per_K": {"300 K": [354, 168, 31, 1], "600 K": [442, 247, 79, 16], "900 K": [454, 303, 125, 31]}, "seebeck_coefficient_by_axis_microvolt_per_K": {"best conducting": {"300 K": [401, 210, 77, 33], "600 K": [507, 313, 152, 62], "900 K": [524, 388, 211, 84]}, "second": {"300 K": [423, 232, 93, 33], "600 K": [537, 342, 174, 62], "900 K": [406, 411, 231, 86]}, "third": {"300 K": [401, 210, 79, 27], "600 K": [509, 315, 155, 52], "900 K": [550, 388, 210, 74]}}, "conductivity_over_relaxation_time_1e18_per_ohm_m_s": {"300 K": [0.078, 0.77, 7.2, 60], "600 K": [0.074, 0.73, 7.0, 57], "900 K": [0.082, 0.69, 6.7, 55]}, "conductivity_over_relaxation_time_by_axis_1e18_per_ohm_m_s": {"best conducting": {"300 K": [0.15, 1.5, 13, 99], "600 K": [0.14, 1.4, 13, 95], "900 K": [0.14, 1.2, 12, 91]}, "second": {"300 K": [0.061, 0.62, 7.0, 69], "600 K": [0.067, 0.68, 7.1, 66], "900 K": [0.088, 0.7, 7.0, 63]}, "third": {"300 K": [0.018, 0.17, 1.5, 11], "600 K": [0.016, 0.16, 1.5, 11], "900 K": [0.016, 0.14, 1.4, 10]}}, "undoped_seebeck_coefficient_microvolt_per_K": {"600 K": -17, "900 K": 22}, "undoped_seebeck_coefficient_with_scattering_by_density_of_states_microvolt_per_K": {"600 K": 342, "900 K": 271}, "undoped_seebeck_coefficient_by_axis_microvolt_per_K": {"best conducting": {"600 K": -402, "900 K": -223}, "second": {"600 K": 350, "900 K": 246}, "third": {"600 K": 596, "900 K": 429}}, "undoped_conductivity_over_relaxation_time_1e18_per_ohm_m_s": {"600 K": 0.0012, "900 K": 0.042}, "undoped_conductivity_over_relaxation_time_by_axis_1e18_per_ohm_m_s": {"best conducting": {"600 K": 0.0018, "900 K": 0.063}, "second": {"600 K": 0.0017, "900 K": 0.058}, "third": {"600 K": 0.00016, "900 K": 0.0057}}, "undoped_carriers_of_each_sign_per_cm3": {"600 K": 8500000000000000.0, "900 K": 3.3e+17}, "fermi_level_below_the_valence_band_top_eV": {"300 K": [-0.06, 0.01, 0.14, 0.43], "600 K": [-0.17, -0.05, 0.11, 0.41], "900 K": [-0.31, -0.14, 0.07, 0.4]}, "conductivity_mass_in_electron_masses": {"300 K": [0.36, 0.37, 0.39, 0.47], "600 K": [0.38, 0.38, 0.4, 0.49], "900 K": [0.41, 0.41, 0.42, 0.52]}, "seebeck_mass_in_electron_masses": {"300 K": [0.51, 0.51, 0.62, 1.1], "600 K": [0.6, 0.61, 0.72, 1.0], "900 K": [0.72, 0.73, 0.8, 0.98]}, "highest_power_factor_over_relaxation_time_1e10_W_per_m_K2_s": {"300 K": 7.3, "600 K": 25, "900 K": 45}, "doping_at_that_power_factor_per_cm3": {"300 K": 4e+20, "600 K": 5e+20, "900 K": 5e+20}, "seebeck_coefficient_at_that_power_factor_microvolt_per_K": {"300 K": 55, "600 K": 91, "900 K": 123}, "with_a_coefficient_of_at_least_100_microvolt_per_K": {"highest_power_factor_over_relaxation_time_1e10_W_per_m_K2_s": {"300 K": 4.4, "600 K": 25}, "doping_at_that_power_factor_per_cm3": {"300 K": 6e+19, "600 K": 4e+20}, "seebeck_coefficient_at_that_power_factor_microvolt_per_K": {"300 K": 101, "600 K": 100}}, "gap_of_these_bands_eV": 0.88}, "structure": {"cell": {"a": 13.394, "b": 4.036, "c": 9.561, "beta": 123.43}, "sites": [["Sr", "4i", 0.1021, 0, 0.3938], ["Sb", "4i", 0.3082, 0, 0.8553], ["O", "4i", 0.3137, 0, 0.6547], ["Se", "2a", 0, 0, 0], ["Se", "4i", 0.3686, 0, 0.2966]], "relaxed_in": "r²SCAN", "starting_structure": "a calculated one from the Alexandria database"}, "ground_state": {"method": "r²SCAN", "program": "dft", "energy_above_hull_meV_per_atom": 0, "magnetic_order": "none"}, "notes_on_the_results": {"notes": ["The undoped crystal's own electrons and holes change the coefficient by 10 μV/K or more up to 10¹⁸ per cm³ at 900 K, and the second set's often at heavier doping and lower temperature too. Those values hang on the gap, and on giving electrons and holes the same relaxation time. r²SCAN usually makes a gap too narrow. HSE06 gives these bands a gap of 1.12 eV.", "The bands have a gap of 0.88 eV, against a gap of 0.94 eV without spin–orbit coupling.", "Within 0.3 eV of their top, the valence bands have maxima at the zone-boundary point k = (1, 0, 0) (one valley) and at a point near k = (0.01, 0.24, 0.49) (2 valleys, 0.17 eV lower). Here k is in the reciprocal axes of the conventional cell. Valleys with a barrier of under 15 meV between them count as one.", "The undoped values hang on the gap, and the coefficient above all on the assumption that electrons and holes have the same relaxation time. At 600 K the two sets disagree even in its sign, so the bands alone don't settle it. At 600 K they hold only for a perfect crystal, since a real one's defects can outnumber so few carriers. At 300 K the gap is too wide for the sums to give them.", "The highest power factor is sought among the dopings of 10¹⁷ to 10²¹ per cm³ that give the coefficient the carriers' own sign, and leave the Fermi level within 0.5 eV of the gap. At 300 and 600 K its coefficient is under 100 μV/K in size, so the carriers' own conduction of heat would leave a poor thermoelectric.", "The remaining notes are on the crystal's structure and ground state.", "Without spin–orbit coupling, a narrow gap in r²SCAN of a compound of Sb, Te, Hg or Tl can be too wide as well as too narrow."]}, "run_times": {"this_property": ["r²SCAN+SOC single point with band energies, 3 runs (9 atoms, 108 k-points): from 21 s (bands at 58 k-points) to 54 s (bands at 257 k-points) on 16 vCPUs (AMD EPYC), summing to 1.9 min.", "BoltzTraP2, band interpolation and Boltzmann transport (9 atoms, 4 bands, 512 irreducible k-points): 4 s on 4 vCPUs (AMD EPYC).", "BoltzTraP2, band interpolation and search for valleys (9 atoms, 4 bands, 512 irreducible k-points): 3 s on 4 vCPUs (AMD EPYC).", "Together these used 31 vCPU-minutes."]}}